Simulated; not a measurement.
{"material": "amorphous Si₃₅N₃₃H₂₁C₁₁ at 2.658 g/cm³", "nominal_atomic_percent": {"C": 11.0, "H": 21.0, "N": 33.0, "Si": 35.0}, "how_its_cells_were_made": "Learned potentials (NEPs) cooled 6 melts of about 118 atoms (starting temperature 4000 K) at 8.7 to 35 K/ps, at the stated density. Of several coolings of each, the amorphous one of lowest energy was annealed by the learned potential PET-MAD. The amorphous ones were 1 from NEP89 and 5 from the NEP fitted to PBEsol. VASP, in r²SCAN+rVV10 without spin, then relaxed each glass's atoms at 0 K. Springs hindered gas molecules from forming while it was hot. The density is an input. So fast a quench leaves far more dangling bonds than a real film has, and the composition may really crystallise or unmix.", "cell": "Number 1 of 6. One cell's values scatter about the glass's.", "atoms_in_the_cell": {"C": 13, "H": 25, "N": 39, "Si": 41}, "structure": {"method": "A learned potential's quench, last relaxed in r²SCAN+rVV10 by our DFT code.", "cubic_cell_side_angstrom": 10.549, "positions_angstrom": {"C": [[2.24, 7.45, 6.45], [8.17, 6.26, 5.47], [9.84, 6.2, 0.56], [9.99, 8.52, 5.53], [6.32, 8.64, 3.36], [7.42, 2.79, 8.66], [3.3, 1.49, 2.74], [0.98, 6.91, 3.55], [2.91, 9.29, 9.13], [5.95, 0.07, 9.1], [5.55, 7.65, 8.84], [1.75, 4.74, 1.92], [3.88, 5.3, 7.71]], "H": [[2.34, 1.89, 2.45], [7.77, 9.02, 7.07], [3.67, 1.1, 10.31], [9.83, 9.89, 7.95], [7.12, 6.47, 5.66], [8.16, 5.22, 9.54], [6.88, 9.51, 5.09], [8.96, 4.68, 7.68], [1.26, 5.5, 1.31], [6.9, 10.16, 8.75], [1.18, 9.72, 3.82], [5.98, 1.14, 3.71], [8.34, 2.24, 8.83], [9.94, 3.52, 9.52], [8.65, 1.17, 6.8], [4.77, 9.62, 0.85], [10.12, 5.18, 0.29], [8.74, 6.19, 0.56], [5.59, 7.96, 3.77], [7.84, 2.02, 3.6], [3.34, 0.44, 2.4], [6.62, 5.63, 7.52], [7.58, 3.39, 7.76], [5.72, 9.52, 3.08], [6.63, 7.87, 8.8]], "N": [[7.42, 3.75, 1.04], [8.68, 7.44, 2.79], [4.71, 4.07, 1.8], [0.21, 3.17, 10.0], [6.45, 6.52, 1.17], [9.41, 7.25, 8.16], [5.95, 1.44, 1.14], [1.17, 0.61, 0.22], [9.96, 0.81, 4.61], [0.27, 2.57, 6.39], [1.36, 4.07, 4.4], [4.19, 9.72, 6.94], [5.42, 4.0, 5.69], [5.65, 4.89, 9.86], [1.94, 8.56, 1.28], [5.22, 6.85, 5.74], [10.08, 8.95, 10.33], [3.08, 2.42, 5.89], [0.05, 5.69, 6.03], [8.13, 3.14, 5.15], [9.54, 4.78, 3.13], [7.34, 9.31, 0.81], [1.45, 6.88, 9.33], [8.1, 1.48, 2.79], [3.67, 5.77, 4.2], [7.36, 9.01, 4.31], [2.01, 1.73, 8.43], [4.69, 2.8, 8.17], [1.52, 10.46, 6.36], [8.83, 1.18, 0.28], [0.11, 2.23, 2.21], [6.62, 5.03, 3.57], [3.7, 6.49, 0.36], [6.1, 1.37, 6.43], [2.97, 3.85, 10.06], [5.56, 2.07, 3.87], [9.99, 10.09, 2.02], [3.38, 8.52, 3.95], [1.44, 4.46, 7.73]], "Si": [[3.65, 7.32, 5.12], [2.2, 6.08, 7.87], [6.0, 1.7, 8.13], [9.22, 8.74, 7.25], [9.71, 0.96, 2.95], [0.38, 10.04, 5.1], [3.27, 4.75, 0.95], [0.7, 7.16, 5.4], [0.44, 3.76, 2.91], [1.64, 3.34, 9.06], [10.31, 7.33, 9.68], [1.73, 1.61, 6.75], [10.51, 1.84, 0.49], [0.68, 9.66, 0.89], [5.96, 10.4, 0.4], [2.47, 0.55, 9.63], [9.19, 5.95, 6.98], [9.97, 6.38, 2.45], [4.84, 2.36, 2.17], [2.56, 9.22, 7.15], [4.72, 9.33, 8.54], [9.34, 1.96, 5.78], [6.32, 4.87, 1.88], [4.34, 4.17, 9.08], [8.23, 4.78, 4.3], [2.12, 8.21, 2.98], [3.81, 1.41, 4.58], [7.6, 2.03, 1.27], [8.89, 9.97, 0.62], [7.21, 7.92, 1.94], [5.35, 6.54, 10.36], [0.83, 4.17, 6.09], [2.58, 7.77, 10.34], [2.14, 5.39, 3.59], [6.42, 2.66, 5.35], [7.21, 4.16, 9.9], [4.11, 3.59, 6.73], [8.56, 7.86, 4.5], [5.28, 5.39, 4.7], [5.35, 6.38, 7.42], [5.18, 10.43, 5.67]]}}, "density": {"method": "It's an input.", "g_per_cm3": 2.66}, "pressure": {"method": "The static pressure at that density, in r²SCAN+rVV10 by our DFT code.", "known_error": "It was within 1.5 GPa of VASP's in 19 films. It depends on the quench, and isn't a prediction of a deposited film's stress.", "gpa": -1.2}, "thermal_conductivity": {"method": "Calculated by the harmonic theory of Allen and Feldman, in r²SCAN+rVV10 without spin, by our plane-wave PAW DFT code. That relaxed the cell's atoms again at its volume, to 0.003 eV/Å, and found its force constants by perturbation theory, at 500 eV and the k-point (¼, ¼, ¼). They were interpolated to 4×4×4 wavevectors, with the long-ranged forces of the Born charges. A mode's diffusivity sums its couplings to the others by the heat flux, and we gave that sum's delta function a Gaussian's standard deviation of 1.9 meV, which is four spacings of the lower half of the modes. The modes have Bose–Einstein statistics, and the structure is frozen at every temperature. Anharmonicity, the long free paths of sound waves, any electrons' heat and a film's interfaces are left out.", "known_error": "It failed its check, and can read far too low. For 17 films of silicon nitride, silicon and carbon at room temperature, it gave a median 0.7 of the measured value, and 0.4 to 1.0 for eight in ten. It told them apart no better than one constant does. Hydrogenated silicon came out at a third of the measured value, and a bulk diamond-like carbon at under a tenth. Three carbon films read 0.8 to 1.5 at room temperature, and 0.4 to 0.9 at 100 K.", "cautions": ["Some of these results are doubtful; see the notes after them."], "at_300_k_w_per_m_k": 1.12, "along_x_y_and_z_at_300_k_w_per_m_k": [0.957, 1.14, 1.26], "by_temperature_w_per_m_k": {"100 K": 0.418, "150 K": 0.669, "200 K": 0.862, "250 K": 1.01, "300 K": 1.12, "400 K": 1.27, "500 K": 1.36, "600 K": 1.42}, "notes_on_the_results": {"cautions": ["In this cell, halving or doubling the Gaussian changes the value at 100 K by 18%."]}}, "dielectric_response": {"method": "Perturbation theory in r²SCAN+rVV10 by our DFT code, on a shifted 2×2×2 mesh, with the ions' part from the harmonic modes at Γ. One soft mode can dominate that part in a cell.", "known_error": "These weren't checked against measurements, and defect levels in a quenched cell's gap can inflate them. In 16 cells the electronic constant was a median 7% above that of a method in VASP, and the static one 11%.", "electronic_dielectric_constant": 4.51, "static_dielectric_constant": 7.84, "mean_born_charges_e": {"C": -1.79, "H": -0.06, "N": -2.49, "Si": 2.97}}, "run_times": ["r²SCAN+rVV10 relaxation, perturbation theory with a field and Allen–Feldman sums in our DFT code (118 atoms): 740 s on 16 vCPUs (AMD EPYC)."]}